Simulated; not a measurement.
{"reaction": "[Hg(C₃H₄N₂)(H₂O)₅]²⁺ ⇌ [Hg(C₃H₄N₂)(OH)(H₂O)₂]⁺ + 2 H₂O + H⁺", "what": "Loss of a proton from Hg(II) with 1 × pyrazole, at a net charge of +2", "ligand": {"name": "pyrazole", "as_a_neutral_molecule": "C₃H₄N₂", "SMILES_without_its_movable_protons,_and_with_its_donors_numbered": "c1cc[n-:1][n:2]1"}, "about": "An equilibrium in water at 25 °C and infinite dilution, of the sort that decides what wet etches, cleans and polishes dissolve and keep in solution. A complex here has one central atom, and is given in its lowest form found, with whatever number of bound waters that has. Ions and ligands are crossed to fill series, so many of these species would really precipitate, polymerise or react further, or form too slowly to be seen, and none of that is considered.", "series": ["Loss of a proton from M(II) with 1 × pyrazole, at a net charge of +2", "Loss of a proton from Hg(II) with 1 × L, at a net charge of +2", "Loss of a proton from Hg(II) with n × pyrazole, at a net charge of +2", "Loss of a proton from Hg(II) with 1 × pyrazole, at a net charge of q"], "method": {"solvent": "There are two models of the water, both inside a continuum. The fuller one gives each solute 12 explicit outer waters, beyond any that are bound to its centre. The other has no outer waters. The continuum has no hydrogen bonds, and hydrates small or highly charged ions too weakly, so without outer waters a reaction that neutralises charge is often too favourable by many powers of ten.", "structures": "The learned potential OrbMol-v2, with a cheap continuum and corrections from DFT, searched the number of bound waters, the donors, the protons' places, the shape and the conformation. The lowest forms were then relaxed in B3LYP-D4 by PySCF, in C-PCM water with SMD's radii, with def2-SVP on H to F, def2-TZVP on heavier atoms (less the main groups' f functions), and diffuse functions on N, chalcogens and halogens. They were ranked by their free energy in ωB97M-V, the main method, less 8 kJ/mol for each bound water, which is our estimate of its gain from outer waters. The lowest was given outer waters, as were any close second and any likely form with one or two more bound waters, which may last only among outer ones. The lowest of those was then taken, by that method and the potential's vibrations, or by DFT's own where those were in doubt. It's used in every method. The model with no outer waters uses the form from which that cluster was begun, which needn't be its own lowest. Except under its clusters, a species is described below as it is with no outer waters.", "outer_waters": "The learned potential searched about 250 arrangements of the outer waters on that form, and B3LYP-D4 relaxed the whole of the likeliest cluster in which the solute keeps its protons and ligands. Its vibrations are from one-sided differences of DFT's forces, less the potential's estimate of their anharmonic error. A solute X has the chemical potential of X(H₂O)₁₂, less that of (H₂O)₁₂ at a twelfth of the liquid's concentration. One minimum so stands for the liquid's many arrangements. Bound waters may come off as it relaxes, which leaves more than 12 outer ones, and those further ones are subtracted at water's own chemical potential. The solute's conformation isn't searched again among the waters, so it may keep an inner hydrogen bond that they would really open. A free ligand, or an ion with only water's ligands, usually has the mean of two or three independent searches. Any CCSD(T) value with outer waters is ωB97M-V's, plus what CCSD(T) changes in the reaction without them, in which each proton is for this counted as H₃O⁺ less H₂O. There is none if a species has another form among the waters.", "free_energies": "All methods share the terms for nuclear motion: a rigid rotor with B3LYP-D4's unscaled harmonic vibrations, from differences of its forces, with Grimme's free-rotor entropy for modes under about 100 cm⁻¹. Small imaginary wavenumbers, which waters' nearly free turns often give, count as real. The terms include the spin's multiplicity and the symmetry number, which for a complex and its clusters is that of its donors on the nearest ideal polyhedron, halved if it's chiral and its ligand isn't. A linear complex has the whole molecule's, if that is larger. Other forms, conformers and orbital degeneracy aren't counted. Solutes are at 1 mol/L, and water is the pure liquid.", "energies": "Final energies are single points by PySCF, in the def2-TZVPD basis with density fitting, in SMD's continuum of water at 25 °C, with SMD18's radii for Br and I and at least 2 Å for each metal. Elements past Kr have def2's scalar-relativistic core potentials, and there is no other relativity, no spin–orbit coupling and no counterpoise correction. The second continuum is C-PCM, with 1.2 times the van der Waals radii (1.32 Å for H, and at least 2.4 Å for metals) and no surface tensions. The values in a vacuum are on the same structures. There most ions with two or more negative charges don't bind their last electrons, which only the basis holds in. CCSD(T) is a composite estimate of its basis limit in a vacuum, with ωB97M-V's solvation energy added: Hartree–Fock in quadruple zeta, MP2's correlation extrapolated from triple and quadruple zeta (both by PySCF), and Psi4's DLPNO-CCSD(T) less its local MP2 in triple zeta, with its normal cut-offs, but for a tight one on pairs and looser ones on triples. The bases are jun-cc-pV(n+d)Z for H, B to F and Al to Cl, cc-pwCVnZ for the d block, and aug-cc-pwCVnZ less its highest diffuse shell for the heavier p block, with core potentials from Cu on. The d block's outer cores and the heavier p block's d shells are correlated, and other cores are frozen. On 14 small reactions of ours, the local approximation was 0.014 eV (0.6% of their mean size) from canonical CCSD(T) on average, and at most 0.04 eV (3%), and bound every complex a little too weakly.", "water": "With outer waters, a water molecule's chemical potential is the step from (H₂O)₁₂ to (H₂O)₁₃, by the means of about 16 searches of each. Without them, it's that of one molecule in the continuum, at 55.34 mol/L.", "protons": "With outer waters, the proton's chemical potential is calculated, as the step from (H₂O)₁₂ to H⁺(H₂O)₁₂. Without them it isn't calculated: its hydration free energy is −1112.5 kJ/mol, which Tissandier and colleagues derived from measurements (as given by Kelly, Cramer and Truhlar, J. Phys. Chem. B 111, 408).", "properties": "Charges, spins and Wiberg's bond orders are of ωB97M-V's orbitals in SMD, in intrinsic atomic orbitals that are built on the free atoms' Hartree–Fock orbitals. The frontier levels are that calculation's too, where the lowest empty one is often a diffuse state, and the dipole is about the centre of mass.", "tests": "Of 464 species that were searched again with twice the starts, 13 came out over 14 kJ/mol lower with outer waters, which is 2.5 powers of ten in a constant, and 13 as much higher. The largest fall was 25 kJ/mol. Of 925 searches of outer waters on ions that had several, 1 ended over 25 kJ/mol above their middle one, or the lower of two. Such a stray is left out, but wouldn't be noticed in a complex with a ligand, which nearly always has only one. In 189 reactions with no outer waters, ωB97M-V/def2-QZVPPD was 2.9 kJ/mol from the main method on average (4.2% of their free energies' mean size). In 189 reactions with no outer waters, ωB97M-V by Psi4 was 0.9 kJ/mol from the main method on average (1.3% of their free energies' mean size).", "runs": "The runs below include those on rival forms, whose warnings needn't apply to the forms that are used."}, "doubts": ["Some of these results are doubtful; see the notes after them."], "results": [{"model": "with 12 outer waters", "equation": "[Hg(C₃H₄N₂)(H₂O)₅]²⁺ ⇌ [Hg(C₃H₄N₂)(OH)(H₂O)₂]⁺ + 2 H₂O + H⁺", "known_error": "Against 183 pKa values of complexes and oxoacids that were measured, or follow from measured constants, ωB97M-V's values with 12 outer waters were 1.6 powers of ten off on average (26% of their mean size), with a mean error of −0.3. The other methods' average misses were: PBE0-D3(BJ) 2.2, r²SCAN-D4 2.6, CCSD(T) 2.1 (on 81). Between like-charged cases that differ only in the ion or the ligand, the 1548 changes were off by 55% of their measured mean size, and 90% of the 1221 of a power of ten or more had the right sign. Within one oxidation state, the 563 changes were off by 80% of their measured mean size, and 85% of the 362 of a power of ten or more had the right sign. The check of ωB97M-V, whose marks were 2 powers of ten, 50% and 85%, was missed. For the 27 with this case's charges, the mean error was −0.4, with a standard deviation of 1.6. For the 3 with this ion, the mean error was +0.3. Too few have this ligand to give an error for those.", "scatter": "Independent searches of one solute's outer waters scatter by about 6 kJ/mol, which here is a standard deviation of about 1.4 in the value.", "pKa": {"ωB97M-V": 4.5, "PBE0-D3(BJ)": 1.1, "r²SCAN-D4": 1.3}, "agreement": "The 3 methods agree in sign, and span 3.4, or 76% of ωB97M-V's value. They share the structures and the model of the water, whose errors aren't in that spread."}, {"model": "with no outer waters", "equation": "[Hg(C₃H₄N₂)(H₂O)₅]²⁺ ⇌ [Hg(C₃H₄N₂)(OH)(H₂O)]⁺ + 3 H₂O + H⁺", "known_error": "Against 184 pKa values of complexes and oxoacids that were measured, or follow from measured constants, ωB97M-V's values with no outer waters were 3.7 powers of ten off on average (61% of their mean size), with a mean error of −1.6. The other methods' average misses were: PBE0-D3(BJ) 3.7, r²SCAN-D4 3.6, LC-ωPBE-D3(BJ) 3.8, CCSD(T) 4.3 (on 98). Between like-charged cases that differ only in the ion or the ligand, the 1583 changes were off by 91% of their measured mean size, and 87% of the 1256 of a power of ten or more had the right sign. Within one oxidation state, the 564 changes were off by 118% of their measured mean size, and 85% of the 363 of a power of ten or more had the right sign. The check of ωB97M-V, whose marks were 2 powers of ten, 50% and 85%, was missed. For the 27 with this case's charges, the mean error was −3.1, with a standard deviation of 2.6. For the 3 with this ion, the mean error was −1.8. Too few have this ligand to give an error for those.", "pKa": {"ωB97M-V": -4.4, "PBE0-D3(BJ)": -4.6, "r²SCAN-D4": -4.2, "LC-ωPBE-D3(BJ)": -4.4, "CCSD(T)": -7.5}, "agreement": "The 5 methods agree in sign, and span 3.3, or 75% of ωB97M-V's value. They share the structures and the model of the water, whose errors aren't in that spread.", "in_another_continuum": {"ωB97M-V in C-PCM": -3.1}}], "free_energy's_parts_kJ_per_mol": {"ωB97M-V energy in a vacuum": 780.1, "ωB97M-V SMD solvation": 435.1, "the protons' cited hydration": -1112.5, "B3LYP-D4 nuclear motion, with spin and symmetry": -127.8, "total with no outer waters": -25.0, "ωB97M-V change to the model with outer waters": 50.6, "total with 12 outer waters": 25.6}, "species": [{"species": "[Hg(C₃H₄N₂)(H₂O)₅]²⁺", "spin": "singlet", "coordination_number": 6, "shape": "distorted octahedral", "opposite_each_other": ["H₂O and H₂O", "H₂O and H₂O", "H₂O and ring N of C₃H₄N₂"], "bonds_to_the_centre": [{"donor": "ring N of C₃H₄N₂", "B3LYP-D4_lengths_Å": [2.153], "ωB97M-V_bond_orders": [0.33]}, {"donor": "H₂O", "B3LYP-D4_lengths_Å": [2.289, 2.448, 2.534, 2.549, 2.725], "ωB97M-V_bond_orders": [0.17, 0.09, 0.07, 0.07, 0.04]}], "ωB97M-V_charges_e": {"Hg": 1.49, "C₃H₄N₂": 0.18, "H₂O, on average": 0.07}, "the_ligands'_movable_protons_are_on": {"ring N": 1}, "most_positive_proton": {"on": "O", "ωB97M-V_charge_e": 0.441, "B3LYP-D4_bond_length_Å": 0.973}, "ωB97M-V_levels_eV": {"highest filled": -10.084, "lowest empty": -0.085}, "ωB97M-V_dipole_D": 6.94, "ωB97M-V_SMD_solvation_energy_kJ_per_mol": -819.4, "CCSD_T1_diagnostic": 0.0129, "B3LYP-D4_zero_point_energy_kJ_per_mol": 503.2, "symmetry_number": 4, "searched": {"relaxations by the learned potential": 176, "constitutions ranked by DFT": 12, "forms that DFT began to relax": 9}, "other_forms": [{"form": "[Hg(C₃H₄N₂)(H₂O)₄]²⁺", "spin": "singlet", "shape": "square pyramidal", "donors": {"ring N of C₃H₄N₂": 1, "H₂O": 4}, "the_ligands'_movable_protons_are_on": {"ring N": 1}, "free_energy_above_it_with_no_outer_waters_kJ_per_mol": {"ωB97M-V": -6.2, "PBE0-D3(BJ)": -8.5, "r²SCAN-D4": -4.0, "LC-ωPBE-D3(BJ)": -10.7}}, {"form": "[Hg(C₃H₄N₂)(H₂O)₃]²⁺", "spin": "singlet", "shape": "seesaw", "donors": {"ring N of C₃H₄N₂": 1, "H₂O": 3}, "the_ligands'_movable_protons_are_on": {"ring N": 1}, "free_energy_above_it_with_no_outer_waters_kJ_per_mol": {"ωB97M-V": 2.7, "PBE0-D3(BJ)": -2.9, "r²SCAN-D4": 5.9, "LC-ωPBE-D3(BJ)": -6.8}}], "B3LYP-D4_harmonic_wavenumbers_cm⁻¹": "7 24 28 34 46 54 64 71 75 85 93 97 115 136 149 150 166 180 190 215 229 234 244 277 307 358 370 411 419 438 502 540 613 641 642 754 784 900 921 941 955 1051 1070 1144 1210 1298 1401 1442 1529 1556 1569 1570 1571 1572 1576 3264 3272 3283 3420 3727 3748 3753 3754 3761 3802 3825 3832 3832 3843", "B3LYP-D4_atoms_Å": "Hg 0.000 0.000 0.000; C -3.162 -2.864 -0.126; C -3.323 -2.440 -1.443; C -2.344 -1.452 -1.632; N -1.644 -1.298 -0.498; N -2.149 -2.158 0.403; H -3.692 -3.610 0.464; H -4.050 -2.797 -2.168; H -2.109 -0.853 -2.509; O 1.004 1.283 -1.828; O 1.912 -1.602 -0.521; O -1.348 2.124 0.310; O -0.361 -1.282 2.377; O 1.541 1.144 1.247; H -1.736 -2.177 1.344; H 1.443 0.673 -2.443; H 0.309 1.710 -2.356; H 2.562 -1.571 0.200; H 1.559 -2.506 -0.493; H -2.247 1.888 0.589; H -0.985 2.633 1.053; H 0.441 -1.737 2.678; H -0.595 -0.676 3.098; H 2.334 1.346 0.720; H 1.856 0.595 1.987", "forms_compared_with_outer_waters": {"about": "Each is from its own search, and as DFT left it. Their free energies are by ωB97M-V and the learned potential's vibrations, and are unsure by about 10 kJ/mol. ", "forms": [{"form": "[Hg(C₃H₄N₂)(H₂O)₅]²⁺", "spin": "singlet", "shape": "octahedral", "donors": {"ring N of C₃H₄N₂": 1, "H₂O": 5}, "the_ligands'_movable_protons_are_on": {"ring N": 1}, "free_energy_kJ_per_mol": 0}, {"form": "[Hg(C₃H₄N₂)(H₂O)₄]²⁺", "spin": "singlet", "shape": "trigonal bipyramidal", "donors": {"ring N of C₃H₄N₂": 1, "H₂O": 4}, "the_ligands'_movable_protons_are_on": {"ring N": 1}, "free_energy_kJ_per_mol": 7}]}, "its_clusters_with_outer_waters": [{"hydrogen_bonds_given_to_the_outer_waters": 9, "hydrogen_bonds_taken_from_them": 4, "ωB97M-V_charge_on_them_e": 0.43, "B3LYP-D4_bonds_to_the_centre_Å": {"ring N of C₃H₄N₂": [2.13], "H₂O": [2.151, 2.607, 2.614, 2.651, 2.743]}, "ωB97M-V_chemical_potential_less_that_with_no_outer_waters_kJ_per_mol": -13.7}], "the_first_cluster's_B3LYP-D4_atoms_Å": "Hg 0.000 0.000 0.000; C -3.523 -2.269 -0.602; C -3.439 -1.833 -1.924; C -2.283 -1.039 -1.976; N -1.717 -1.004 -0.762; N -2.475 -1.750 0.060; H -4.246 -2.904 -0.095; H -4.121 -2.061 -2.738; H -1.836 -0.499 -2.807; O 0.751 1.336 -2.118; O 1.560 -1.910 -0.973; O -1.349 2.215 0.262; O -0.868 -1.326 2.239; O 1.618 0.864 1.122; H -2.165 -1.841 1.041; H 0.973 0.607 -2.748; H -0.109 1.726 -2.405; H 2.454 -1.940 -0.552; H 1.151 -2.764 -0.763; H -2.060 2.002 0.916; H -0.791 2.930 0.646; H -0.087 -1.838 2.551; H -1.020 -0.618 2.905; H 2.102 1.543 0.570; H 2.265 0.224 1.574; O 2.540 -4.312 1.238; H 3.176 -3.649 0.885; H 3.087 -5.020 1.611; O 1.328 -0.929 -3.516; H 1.487 -1.395 -2.661; H 2.170 -0.972 -3.994; O 0.828 2.310 3.317; H 0.668 3.174 2.889; H 1.063 1.745 2.544; O 3.157 -0.655 2.530; H 2.543 -1.354 2.865; H 3.288 -0.010 3.269; O -3.264 1.424 2.041; H -2.663 1.177 2.784; H -3.606 0.582 1.703; O 3.274 1.383 4.364; H 2.426 1.825 4.132; H 3.199 1.166 5.305; O 2.331 2.795 -0.507; H 3.208 3.039 -0.838; H 1.851 2.354 -1.253; O -1.714 2.504 -2.412; H -1.728 2.434 -1.425; H -2.392 1.883 -2.718; O 0.483 4.108 1.135; H 0.323 5.035 0.902; H 1.203 3.804 0.537; O 1.391 -2.670 3.072; H 1.351 -3.089 3.945; H 1.767 -3.354 2.458; O -1.361 0.814 3.914; H -0.594 1.432 3.795; H -1.511 0.741 4.868; O 3.948 -2.090 0.339; H 3.913 -1.489 1.117; H 4.825 -1.984 -0.060"}, {"species": "[Hg(C₃H₄N₂)(OH)(H₂O)]⁺", "spin": "singlet", "coordination_number": 3, "shape": "T-shaped", "opposite_each_other": ["OH and ring N of C₃H₄N₂"], "bonds_to_the_centre": [{"donor": "ring N of C₃H₄N₂", "B3LYP-D4_lengths_Å": [2.063], "ωB97M-V_bond_orders": [0.37]}, {"donor": "OH", "B3LYP-D4_lengths_Å": [1.995], "ωB97M-V_bond_orders": [0.48]}, {"donor": "H₂O", "B3LYP-D4_lengths_Å": [2.687], "ωB97M-V_bond_orders": ["under 0.03"]}], "ωB97M-V_charges_e": {"Hg": 1.35, "C₃H₄N₂": 0.27, "OH": -0.64, "H₂O": 0.02}, "the_ligands'_movable_protons_are_on": {"ring N": 1}, "most_positive_proton": {"on": "O", "ωB97M-V_charge_e": 0.422, "B3LYP-D4_bond_length_Å": 0.97}, "ωB97M-V_levels_eV": {"highest filled": -10.221, "lowest empty": 0.329}, "ωB97M-V_dipole_D": 8.61, "ωB97M-V_SMD_solvation_energy_kJ_per_mol": -291.8, "CCSD_T1_diagnostic": 0.0152, "B3LYP-D4_zero_point_energy_kJ_per_mol": 286.5, "symmetry_number": 1, "searched": {"relaxations by the learned potential": 176, "constitutions ranked by DFT": 12, "forms that DFT began to relax": 9}, "other_forms": [{"form": "[Hg(C₃H₄N₂)(OH)]⁺", "spin": "singlet", "shape": "linear", "donors": {"ring N of C₃H₄N₂": 1, "OH": 1}, "the_ligands'_movable_protons_are_on": {"ring N": 1}, "free_energy_above_it_with_no_outer_waters_kJ_per_mol": {"ωB97M-V": -3.5, "PBE0-D3(BJ)": -5.9, "r²SCAN-D4": -1.8, "LC-ωPBE-D3(BJ)": -7.0}}], "B3LYP-D4_harmonic_wavenumbers_cm⁻¹": "13 34 75 81 110 149 150 180 231 257 277 324 564 571 623 661 785 908 918 935 949 967 1062 1082 1144 1218 1303 1400 1448 1536 1565 1574 3271 3279 3288 3587 3762 3772 3841", "B3LYP-D4_atoms_Å": "Hg 0.000 0.000 0.000; C -1.511 -2.260 3.205; C -0.349 -3.002 3.010; C 0.311 -2.382 1.943; N -0.414 -1.331 1.522; N -1.514 -1.269 2.297; H -2.328 -2.363 3.916; H -0.023 -3.875 3.568; H 1.254 -2.626 1.458; O 0.379 1.311 -1.455; O 2.005 -1.568 -0.860; H -2.216 -0.542 2.156; H -0.253 2.042 -1.362; H 2.321 -1.194 -1.698; H 1.646 -2.436 -1.103", "forms_compared_with_outer_waters": {"about": "Each is from its own search, and as DFT left it. Their free energies are by ωB97M-V and the learned potential's vibrations, and are unsure by about 10 kJ/mol. ", "forms": [{"form": "[Hg(C₃H₄N₂)(OH)(H₂O)₂]⁺", "spin": "singlet", "shape": "seesaw", "donors": {"ring N of C₃H₄N₂": 1, "OH": 1, "H₂O": 2}, "the_ligands'_movable_protons_are_on": {"ring N": 1}, "free_energy_kJ_per_mol": 0}, {"form": "[Hg(C₃H₄N₂)(OH)(H₂O)]⁺", "spin": "singlet", "shape": "T-shaped", "donors": {"ring N of C₃H₄N₂": 1, "OH": 1, "H₂O": 1}, "the_ligands'_movable_protons_are_on": {"ring N": 1}, "free_energy_kJ_per_mol": 9}]}, "its_clusters_with_outer_waters": [{"its_form_in_this_cluster": {"form": "[Hg(C₃H₄N₂)(OH)(H₂O)₂]⁺", "spin": "singlet", "shape": "seesaw", "donors": {"ring N of C₃H₄N₂": 1, "OH": 1, "H₂O": 2}, "the_ligands'_movable_protons_are_on": {"ring N": 1}}, "hydrogen_bonds_given_to_the_outer_waters": 5, "hydrogen_bonds_taken_from_them": 2, "ωB97M-V_charge_on_them_e": 0.15, "B3LYP-D4_bonds_to_the_centre_Å": {"ring N of C₃H₄N₂": [2.074], "OH": [2.013], "H₂O": [2.681, 2.801]}, "ωB97M-V_chemical_potential_less_that_with_no_outer_waters_kJ_per_mol": 2.8}], "the_first_cluster's_B3LYP-D4_atoms_Å": "Hg 0.000 0.000 0.000; C -1.481 -2.726 2.800; C -0.171 -2.755 3.279; C 0.538 -1.860 2.467; N -0.301 -1.331 1.562; N -1.518 -1.861 1.774; H -2.377 -3.256 3.114; H 0.216 -3.345 4.105; H 1.587 -1.572 2.483; O 0.292 1.444 -1.372; O 0.883 -2.130 -1.367; H -2.285 -1.574 1.138; H -0.267 1.176 -2.146; H 1.035 -2.028 -2.333; H 0.109 -2.734 -1.299; O -2.699 -0.659 -0.354; H -2.537 -1.106 -1.207; H -3.400 0.006 -0.565; O 1.235 -1.940 -4.133; H 2.053 -2.328 -4.479; H 1.241 -0.985 -4.422; O 2.633 1.611 -2.677; H 2.885 2.546 -2.720; H 1.820 1.587 -2.104; O -1.186 3.624 -0.780; H -0.567 2.862 -0.946; H -0.679 4.419 -1.005; O -2.505 -1.728 -2.963; H -3.466 -1.582 -3.143; H -2.111 -2.185 -3.750; O -1.173 -2.906 -5.012; H -1.177 -3.874 -4.953; H -0.261 -2.634 -4.742; O 1.072 0.666 -4.785; H 0.175 0.796 -4.403; H 1.680 1.070 -4.123; O -6.584 2.178 0.276; H -7.485 1.964 -0.014; H -6.546 1.870 1.196; O -3.039 2.826 -2.594; H -3.375 3.547 -3.147; H -2.398 3.238 -1.956; O -1.373 0.788 -3.470; H -1.803 -0.076 -3.271; H -2.041 1.486 -3.280; O -4.627 1.016 -1.301; H -4.145 1.749 -1.753; H -5.326 1.432 -0.746; O -5.123 -0.945 -3.164; H -5.780 -1.566 -2.813; H -5.043 -0.237 -2.477; O -1.414 -3.726 -1.309; H -1.952 -3.089 -1.830; H -1.834 -3.752 -0.436"}], "notes_on_the_results": {"doubts": ["[Hg(C₃H₄N₂)(OH)(H₂O)]⁺: In a cluster with outer waters: It has an imaginary wavenumber of 142i cm⁻¹, which was counted as real, so it may not be a minimum."]}, "run_times": ["a search by a learned potential (OrbMol-v2, with a cheap continuum), with single points and forces by B3LYP-D4 in C-PCM water in PySCF, 2 runs (24 to 25 atoms): 544 to 680 s each on 8 vCPUs (AMD EPYC).", "relaxation of the likeliest forms by B3LYP-D4 in C-PCM water, in PySCF, 2 runs (24 to 25 atoms): 729 to 766 s each on 8 vCPUs (AMD EPYC).", "a search by a learned potential (OrbMol-v2, with a cheap continuum), with single points by B3LYP-D4 in C-PCM water in PySCF (3 atoms): 18 s on 8 vCPUs (AMD EPYC).", "relaxation of the likeliest forms by B3LYP-D4 in C-PCM water, in PySCF (3 atoms): 17 s on 4 vCPUs (AMD EPYC).", "vibrations by B3LYP-D4 in C-PCM water, in PySCF, 2 runs (3 to 12 atoms): 5 to 441 s each on 4 vCPUs (AMD EPYC, Intel Xeon).", "def2-TZVPD single points in PySCF, in four functionals in SMD water, and in ωB97M-V also in C-PCM and a vacuum, 9 runs (3 to 25 atoms): 11 to 861 s each on 4 vCPUs (AMD EPYC).", "vibrations by B3LYP-D4 in C-PCM water, in PySCF, 4 runs (15 to 25 atoms): 212 to 855 s each on 16 vCPUs (AMD EPYC, Intel Xeon).", "a search of outer waters by a learned potential (OrbMol-v2, with a cheap continuum), 5 runs (48 to 61 atoms): 874 to 1,360 s each on 32 vCPUs (AMD EPYC).", "relaxation with outer waters by B3LYP-D4 in C-PCM water, in PySCF, 5 runs (48 to 61 atoms): 560 to 969 s each on 16 vCPUs (AMD EPYC).", "def2-TZVPD single points in PySCF, in three functionals in SMD water, 2 runs (58 to 61 atoms): 779 to 871 s each on 32 vCPUs (AMD EPYC, Intel Xeon).", "vibrations with outer waters by B3LYP-D4 in C-PCM water, in PySCF, 5 runs (54 to 61 atoms): 1,603 to 2,267 s each on 32 vCPUs (AMD EPYC).", "a search for forms with more bound waters by a learned potential (OrbMol-v2, with a cheap continuum), with single points by B3LYP-D4 in C-PCM water in PySCF (21 atoms): 136 s on 8 vCPUs (AMD EPYC).", "def2-TZVPD single points in PySCF, in three functionals in SMD water, 3 runs (48 to 54 atoms): 786 to 1,224 s each on 16 vCPUs (AMD EPYC, Intel Xeon)."]}